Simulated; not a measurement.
{"formula": "BaY2PtO5", "space_group": "P4/mbm", "property": "electric field gradients and quadrupole couplings", "method": {"name": "r²SCAN", "program": "dft", "known_error": "In our tests on 74 crystals, 83 quadrupole couplings of various elements lay typically 10% from the measured ones, and within 25% four times in five, though small ones can be far off."}, "notes": ["The gradients are for atoms at rest. Vzz is the tensor's principal value of largest size. A coupling is the size of eQVzz/h, for the isotope's tabulated quadrupole moment Q (Stone, IAEA, INDC(NDS)-0833, 2021). A site's number counts its element's sites in the structure's order.", "Spin–orbit coupling is left out, which can move the gradients at and beside Pt. In our tests it moved some heavy elements' by next to nothing, and Bi's in Bi₂Se₃ by over half.", "The remaining notes are on the crystal's structure and ground state.", "In our tests on compounds of Rh, Ir, Pd, Pt or Au with oxygen or a halogen, the gap in r²SCAN was typically 30 to 50% narrower than HSE06's, which may itself be too wide.", "With spin–orbit coupling a gap in r²SCAN is usually too narrow, so it needn't be nearer the real one than the gap without."], "structure": {"cell": {"a": 6.542, "c": 5.887}, "sites": [["Ba", "2a", 0, 0, 0], ["Y", "4h", 0.1743, 0.6743, 0.5], ["Pt", "2d", 0, 0.5, 0], ["O", "2b", 0, 0, 0.5], ["O", "8k", 0.3606, 0.8606, 0.2616]], "relaxed_in": "r²SCAN", "starting_structure": "a calculated one from the Alexandria database"}, "values": {"sites": {"Ba": {"Vzz_1e21_V_per_m2": -6.53, "asymmetry": 0.0, "isotope": "137Ba", "quadrupole_coupling_size_MHz": 37.2, "highest_NQR_line_MHz": 18.6}, "Y": {"Vzz_1e21_V_per_m2": 5.44, "asymmetry": 0.11}, "Pt": {"Vzz_1e21_V_per_m2": null}, "O1": {"Vzz_1e21_V_per_m2": -1.22, "asymmetry": 0.0, "Vzz_axis": "along c", "isotope": "17O", "quadrupole_coupling_size_MHz": 0.757, "highest_NQR_line_MHz": 0.227}, "O2": {"Vzz_1e21_V_per_m2": 8.45, "asymmetry": 0.07, "Vzz_axis": "towards a neighbouring Pt", "isotope": "17O", "quadrupole_coupling_size_MHz": 5.23, "highest_NQR_line_MHz": 1.57}}}, "ground_state": {"method": "r²SCAN", "program": "dft", "energy_above_hull_meV_per_atom": 8, "magnetic_order": "none"}, "notes_on_the_results": {"notes": ["In 10²¹ V/m², Vzz comes out as +14.8 (asymmetry 0.80) at Pt. That isn't given as a value, since it's what is left of large parts that cancel, on which our codes have disagreed.", "By Löwdin's projections, O1's p orbital along the axis of Vzz holds 1.70 electrons, and the two across it 1.66 each on average; O2's p orbital along the axis of Vzz holds 1.53 electrons, and the two across it 1.73 each on average. These counts move charge from anions to cations, so they compare only between sites with like neighbours, and to about 0.03 electron. In our tests such counts followed large changes of a gradient, but not always those of about 10%."]}, "run_times": {"this_property": ["r²SCAN single point with electric field gradients (18 atoms, 144 k-points): 13 s on 4 vCPUs (AMD EPYC).", "r²SCAN single point (18 atoms, 144 k-points): 17 s on 4 vCPUs (AMD EPYC).", "Together these used 2.0 vCPU-minutes."]}}